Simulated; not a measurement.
{"formula": "BaPd3Ge2", "space_group": "P6/mmm", "property": "Bader charges", "method": {"name": "r²SCAN, with Bader's analysis of the density", "program": "our DFT code", "known_error": "In our tests on over 100 crystals, our DFT code's and VASP's mean charges of an element differed by 0.01 e in the median, and by about 0.3 e at most, in perchlorates, where our DFT code's match a calculation with all the electrons."}, "notes": ["A Bader charge is not an oxidation state: in a salt it's usually smaller, and in an alloy it also counts how the atoms share the space.", "Our own script averages the atoms' charges, and gives any maximum of the density on a bond between two like atoms of a non-metal or metalloid to those atoms.", "Electrons between the atoms, as in an electride, count as an atom's unless the density has a maximum there."], "values": {"mean_charges_e": {"Ba": 1.3, "Pd": -0.5, "Ge": 0.1}, "mean_basin_volumes_Å3": {"Ba": 25.2, "Pd": 20.3, "Ge": 16.6}}, "structure": {"cell": {"a": 6.072, "c": 3.727}, "sites": [["Ba", "1a", 0, 0, 0], ["Pd", "3g", 0.5, 0, 0.5], ["Ge", "2c", "1/3", "2/3", 0]], "relaxed_in": "r²SCAN", "starting_structure": "a calculated one from the Alexandria database"}, "ground_state": {"method": "r²SCAN", "program": "our DFT code", "energy_above_hull_meV_per_atom": 74, "magnetic_order": "none"}, "notes_on_the_results": {"notes": ["The remaining notes are on the crystal's structure and ground state.", "Another structure of this formula, one from Alexandria in space group C2/m, lies 25 meV per atom below the crystal."]}, "run_times": {"this_property": ["Our DFT code, r²SCAN single point with Bader charges (6 atoms, 832 k-points): 11 s on 4 vCPUs (AMD EPYC)."]}}